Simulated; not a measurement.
{"subject": "Diffusion of one Cu adatom on W(110) with Al in a quarter of its top layer", "series": ["Adatoms on W(110) with Al in a quarter of its top layer, in which the adatom changes", "Cu adatoms on W(110), with a solute in a quarter of its top layer, in which the solute changes"], "substrate": "The cell has Al₄W₆₀ and one adatom, in 10.95 × 10.95 Å at 109°, and is 22.2 Å high. It was cut from the bcc crystal (a = 3.162 Å in r²SCAN+rVV10), with close-packed rows along x, and its lowest 32 atoms are held. The added element's arrangement is a chosen model, p(2×2), and wasn't compared with others, such as mixed, clustered or misfitted ones. The clean slab was relaxed in each semilocal method, also from one random shake, which found nothing lower by over 0.02 eV. No other reconstruction was tried, whatever the real face does.", "method": {"r²SCAN+rVV10": "Plane-wave PAW in the DFT code, with a cutoff of 450 eV (the middle of a smooth one), 3 × 3 k-points centred on Γ, Gaussian smearing of 0.15 eV extrapolated to zero, and a dipole correction. Sites and saddles were run without spin, unless a test of each found a lower magnetic state. Each site and saddle is converged to 0.03 eV/Å on DFT's own forces, and each saddle's DFT curvature along its path is negative or nearly zero, unless a doubt says otherwise. Forces had an SCF tolerance of 1e-6 eV an atom, which is looser than the default. Each energy had the default, and the program's search for lower electronic states.", "PBEsol": "Converged in the same way at its own lattice constant (-0.2%), with a cutoff of 420 eV. Its points began at r²SCAN+rVV10's, and it had no search of its own for other sites or paths.", "RPBE": "Converged in the same way at its own lattice constant (+1.1%), with a cutoff of 420 eV. Its points began at r²SCAN+rVV10's, and it had no search of its own for other sites or paths.", "search": "The learned potential PET-MAD-S v1.6.0, corrected to this case's 23 r²SCAN+rVV10 points, proposed the structures. From 14 unlike places it found 2 sites and traced 4 paths between sites, and 5 exchanges with one surface atom, of which DFT followed the lowest if it came within about 0.6 eV of the hops. Every energy here is DFT's, but which sites a saddle joins, and the stability of each point in other directions, rest on that corrected potential. An exchange that DFT didn't follow can still end far below the adatom's lowest site.", "left_out": "The energies have no zero-point or thermal part, and no spin–orbit coupling. The cell is neutral, and the surface has no defects but those named."}, "known_errors": ["No measurement on a strained, capped, alloyed or partly covered metal was compared. Against 87 measured barriers on flat faces, mostly of metals, r²SCAN+rVV10's median error is 26% (0.08 eV), more often too high than too low, which misses our mark of 20%. Between cases that share an adatom or a substrate and differ by over 0.1 eV, it has the right order in 169 of 186 pairs, with a mean error of 47% of the mean difference. The measurements have errors too, and those of different laboratories sometimes differ severalfold. On the 67 that all three have, the median errors are 25% in r²SCAN+rVV10, 26% in PBEsol and 19% in RPBE.", "Against 26 measured adsorption energies of metal atoms, nearly all on metals, r²SCAN+rVV10's median error is 26% (0.53 eV; always guessing the measured median gives 15%), and it binds too strongly in 21. That misses our mark of 10%.", "A harder search from other starts, begun on another potential, was made for 24 random cases of this sort. It changed none of 31 barriers by over 0.03 eV, and 2 more had a value in only one of the searches. Rearranged structures are only met by chance, and it met one over 0.1 eV below the usual search's lowest in 1 of those cases. In one its lowest site was 1.6 eV (20%) higher.", "In 15 random cases on flat metals, two more layers with a finer k-mesh and more vacuum changed barriers by a mean of 0.01 eV (2% of their mean size) and at most 0.03 eV, and adsorption energies by a mean of 0.04 eV (1% or less of their mean size) and at most 0.14 eV. In 1 case the larger cell gave no barrier. In one more the two cells' lowest sites were unlike structures, 2.8 eV apart.", "In 11 random cases on flat metals, a wider cell changed barriers by a mean of 0.01 eV (3% of their mean size) and at most 0.07 eV, and adsorption energies by a mean of 0.04 eV (1% of their mean size) and at most 0.11 eV. In one more the two cells' lowest sites were unlike structures, 1.1 eV apart."], "meanings": "An adsorption energy is from the clean slab and the free atom, and is negative where the atom binds. A barrier for hopping is the highest saddle on the lowest route that was found from the adatom's lowest site to a copy of it, less that site's energy. A structure counts as rearranged, and not as a site, if an atom of the slab has left its place, or if the adatom lies over 2 Å below where it would touch the slab from above (by covalent radii).", "energies_eV": {"barrier for hopping, in the easiest direction": {"r²SCAN+rVV10": 0.501, "PBEsol": 0.532, "RPBE": 0.439}, "adsorption energy": {"r²SCAN+rVV10": -3.858, "PBEsol": -3.87, "RPBE": -3.041}}, "agreement_between_methods": ["The barrier for hopping spans 0.093 eV among these 3 methods, or 19% of their mean size.", "The adsorption energy spans 0.829 eV among these 3 methods, or 23% of their mean size.", "They agree on the sign of each energy that more than one of them gives."], "rates_per_second": {"about": "At 25, 100, 250 and 400 °C, for crossing one copy of that saddle from the site that its barrier counts from, by transition-state theory with no tunnelling or recrossing. Every method takes r²SCAN+rVV10's prefactors, which treat the adatom alone, on a held slab, as a quantum harmonic oscillator. The prefactors haven't been checked against measurements, and an error of 0.1 eV in a barrier changes a rate 49-fold at 25 °C and 5.6-fold at 400 °C.", "hopping, in the easiest direction": {"prefactor": "1.5e12, 1.5e12, 1.5e12, 1.5e12 (from vibrations of 1.4, 3.9 and 5.4 THz at the site, and 3.5 and 5.8 THz across the saddle)", "r²SCAN+rVV10": "5.0e3, 2.5e5, 2.2e7, 2.6e8", "PBEsol": "1.5e3, 9.6e4, 1.1e7, 1.5e8", "RPBE": "5.6e4, 1.7e6, 8.7e7, 7.6e8", "fastest_over_slowest": "37, 18, 7.9, 5"}}, "routes_in_r²SCAN+rVV10": {"barrier for hopping, in the easiest direction": "Routes of this height span the whole plane. On the corrected potential one of them has 2 moves, of 2.6 and 2.9 Å, and advances by (1.8, -5.2) Å."}, "sites_and_saddles_in_r²SCAN+rVV10": {"lowest site": {"place": "a long bridge (the lattice's own site)", "nearest_neighbours_A": "2 W at 2.50, 1 W at 2.75", "height_over_the_clean_slab's_outermost_atom_A": 1.59, "most_displaced_atom_of_the_slab": "W, by 0.14 Å", "adatom's_Bader_charge_e": -0.3, "adatom's_Hirshfeld_moment_muB": 0.0, "change_in_the_work_function_eV": -0.14, "atoms_around_the_adatom_A": "Cu 0.00 0.00 0.00; W -0.86 -1.49 -1.81; W 1.12 1.31 -1.81; W -1.70 1.20 -1.81; Al 1.92 -1.35 -1.57; W 0.18 -0.12 -3.91; Al -3.57 -1.39 -1.58; Al 0.12 3.83 -1.58"}, "saddle of the hop": {"energy_over_the_lowest_site_eV": 0.501, "place": "a short bridge", "nearest_neighbours_A": "1 Al at 2.37, 1 W at 2.40", "height_over_the_clean_slab's_outermost_atom_A": 1.74, "most_displaced_atom_of_the_slab": "Al, by 0.15 Å", "adatom's_Bader_charge_e": -0.45, "adatom's_Hirshfeld_moment_muB": 0.0, "change_in_the_work_function_eV": -0.2, "adatom's_rough_share_of_the_motion_along_the_path": 0.94, "atoms_around_the_adatom_A": "Cu 0.00 0.00 0.00; Al 0.50 -1.38 -1.87; W -0.45 1.32 -1.96; W -2.25 -1.30 -1.94; W 2.28 1.26 -1.96; W -3.19 1.29 -1.98; W 3.22 -1.31 -1.96"}, "other site 1": {"energy_over_the_lowest_site_eV": 0.074, "place": "a long bridge (the lattice's own site)", "nearest_neighbours_A": "1 Al at 2.40, 1 W at 2.48, 2 W at 2.79", "height_over_the_clean_slab's_outermost_atom_A": 1.55, "most_displaced_atom_of_the_slab": "Al, by 0.21 Å", "adatom's_Bader_charge_e": -0.49, "adatom's_Hirshfeld_moment_muB": 0.0, "change_in_the_work_function_eV": -0.14, "atoms_around_the_adatom_A": "Cu 0.00 0.00 0.00; Al -1.00 -1.41 -1.66; W 0.99 1.40 -1.79; W 1.80 -1.25 -1.73; W -1.78 1.28 -1.73; W 0.03 0.04 -3.91"}}, "clean_surface": {"work_function_eV": {"r²SCAN+rVV10": 4.83, "PBEsol": 4.8, "RPBE": 4.56}, "top_layer's_d_band_centre_from_the_Fermi_level_eV": {"r²SCAN+rVV10": {"W": 0.07}}}, "free_atom": {"moment_muB": {"r²SCAN+rVV10": 1.0, "PBEsol": 1.0, "RPBE": 1.0}}, "run_times": ["r²SCAN+rVV10 relaxation of a bulk metal in the DFT code (1 atoms): 9 s on 8 vCPUs (AMD EPYC).", "r²SCAN+rVV10 relaxation of a clean slab (64 atoms): 420 s on 16 vCPUs (AMD EPYC).", "search for sites and paths on the learned potential PET-MAD-S v1.6.0 (65 atoms): 430 s on 8 vCPUs (AMD EPYC).", "r²SCAN+rVV10 single points that steer the search in the DFT code, 4 runs (65 atoms): 36 to 213 s each on 16 vCPUs (AMD EPYC, Intel Xeon).", "search for sites and paths on the learned potential PET-MAD-S v1.6.0, corrected to the DFT points so far, 2 runs (65 atoms): 172 to 243 s each on 8 vCPUs (AMD EPYC, Intel Xeon).", "r²SCAN+rVV10 points that settle a minimum, and its search for lower states, in the DFT code, 2 runs (65 atoms): 552 to 840 s each on 16 vCPUs (AMD EPYC, Intel Xeon).", "r²SCAN+rVV10 points that settle a saddle, and its search for lower states, in the DFT code (65 atoms): 586 s on 16 vCPUs (AMD EPYC).", "r²SCAN+rVV10 single point of a clean slab, with the search for lower states, in the DFT code (64 atoms): 688 s on 16 vCPUs (Intel Xeon).", "r²SCAN+rVV10 states of a free atom in the DFT code (1 atoms): 31 s on 8 vCPUs (AMD EPYC).", "r²SCAN+rVV10 single points for the adatom's vibrations in the DFT code, 2 runs (65 atoms): 244 to 305 s each on 16 vCPUs (AMD EPYC).", "PBEsol relaxation of a bulk metal in the DFT code (1 atoms): 8 s on 8 vCPUs (AMD EPYC).", "PBEsol relaxation of a clean slab, 2 runs (64 atoms): 23 to 353 s each on 16 vCPUs (AMD EPYC, Intel Xeon).", "PBEsol single point of a clean slab, with the search for lower states, in the DFT code (64 atoms): 260 s on 16 vCPUs (Intel Xeon).", "PBEsol states of a free atom in the DFT code (1 atoms): 11 s on 8 vCPUs (AMD EPYC).", "PBEsol points that settle a minimum, and its search for lower states, in the DFT code, 2 runs (65 atoms): 175 to 393 s each on 16 vCPUs (AMD EPYC, Intel Xeon).", "PBEsol points that settle a saddle, and its search for lower states, in the DFT code (65 atoms): 285 s on 16 vCPUs (AMD EPYC).", "RPBE relaxation of a bulk metal in the DFT code (1 atoms): 7 s on 8 vCPUs (AMD EPYC).", "RPBE relaxation of a clean slab, 2 runs (64 atoms): 19 to 207 s each on 16 vCPUs (AMD EPYC).", "RPBE single point of a clean slab, with the search for lower states, in the DFT code (64 atoms): 203 s on 16 vCPUs (AMD EPYC).", "RPBE states of a free atom in the DFT code (1 atoms): 11 s on 8 vCPUs (AMD EPYC).", "RPBE points that settle a minimum, and its search for lower states, in the DFT code, 2 runs (65 atoms): 256 to 313 s each on 16 vCPUs (AMD EPYC).", "RPBE points that settle a saddle, and its search for lower states, in the DFT code (65 atoms): 365 s on 16 vCPUs (AMD EPYC)."]}